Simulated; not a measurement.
{"formula": "Sr2ScUO6", "space_group": "P2_1/c", "property": "effective masses", "method": {"name": "r²SCAN+U without spin–orbit coupling or phonons, as the bare bands' conductivity masses, averaged over each edge's carriers at 300 K", "program": "The DFT code and BoltzTraP2 26.3.1"}, "notes": ["A carrier's mass is the harmonic mean over directions.", "The distance to the next band is the least at one k-point, among the states within 0.1 eV of the edge.", "A density-of-states mass is that of one band with both spins which would hold as many carriers.", "The moments are held in their order, which a real crystal may have lost at 300 K. Another order, even of nearly the same energy, can halve or double a heavy mass.", "Values are capped at 50 mₑ. A heavier mass is only rough, and the interpolation's noise can make it far too light.", "These masses can depend strongly on the U, and with the same U two codes differed by a quarter in one of our tests. Real carriers in such a crystal may hop as small polarons, which are left out.", "In reality an actinide's 5f bands are much changed by spin–orbit coupling and by correlation, which are left out, so the figures for any edge that is made of them are only a rough guide.", "Coordinates of k are in the reciprocal axes of the conventional cell.", "The remaining notes are on the crystal's structure and ground state.", "The ground state's moments on uranium are the spins alone, without the orbital moments that spin–orbit coupling brings. The real moments on uranium, and their order, may be quite different, or they may vanish.", "In our tests on UO₂, CeO₂ and CeF₃, the gap in r²SCAN+U was about 1 to 3 eV too narrow (against the measured gaps in Chen and Kaltsoyannis, J. Phys. Chem. C 126, 11426, 2022; Lukens et al., Chemical Science, 2023; and Itoh et al., Journal of Luminescence, 2009).", "With spin–orbit coupling a gap in r²SCAN+U is usually too narrow, so it needn't be nearer the real one than the gap without.", "r²SCAN+U can choose the wrong magnetic order, or give one to a crystal that really has none."], "caution": "Some of these results are doubtful; see the notes after them.", "structure": {"cell": {"a": 5.85, "b": 5.916, "c": 10.137, "beta": 125.09}, "sites": [["Sr", "4e", 0.2406, 0.0366, 0.7493], ["Sc", "2a", 0, 0, 0], ["U", "2d", 0.5, 0, 0.5], ["O", "4e", 0.165, 0.2122, 0.4567], ["O", "4e", 0.2423, 0.7094, 0.4552], ["O", "4e", 0.331, 0.0242, 0.2479]], "relaxed_in": "r²SCAN+U (U = 1 eV on uranium)", "starting_structure": "a calculated one from the Alexandria database"}, "values": {"electron_mass_mₑ": 2.0, "electron_masses_by_direction_mₑ": {"at 10° from the normal to the ab plane": 1.7, "along b": 2.0, "at 10° from a": 2.2}, "electron_density_of_states_mass_mₑ": 1.8, "effective_density_of_conduction_states_at_300_K_per_cm3": 6.1e+19, "conduction_bottom_at": "zone-boundary point k = (0.5, 0, 0)", "distance_to_the_next_conduction_band_of_its_spin_eV": 0.0, "distance_to_the_conduction_bottom_of_the_other_spin_eV": 0.18, "hole_mass_mₑ": "over 50", "hole_masses_by_direction_mₑ": {"at 12° from c": "over 50", "along b": "over 50", "at 12° from the normal to the bc plane": "over 50"}, "hole_density_of_states_mass_mₑ": 32, "effective_density_of_valence_states_at_300_K_per_cm3": 4.6e+21, "valence_top_at": "Γ", "distance_to_the_next_valence_band_of_its_spin_eV": 0.0, "distance_to_the_valence_top_of_the_other_spin_eV": 1.29}, "ground_state": {"method": "r²SCAN+U", "program": "dft", "energy_above_hull_meV_per_atom": 0, "magnetic_order": "ferromagnetic", "kind_of_order_is_decided_in_this_method": false}, "notes_on_the_results": {"notes": ["The valence band comes within 0.02 eV of its top at the zone-boundary point k = (0.5, 0, 0) too.", "Holes, whose edge lies at Γ: 280 mₑ at 12° from c, 750 along b and 1300 at 12° from the normal to the bc plane, with a harmonic mean of 530. Their band comes within 0.02 eV of that edge at the zone-boundary point k = (0.5, 0, 0), where the gap counts as direct. Their density-of-states mass, that of one band with both spins which would hold as many carriers as all their valleys do, is 32.3 mₑ. At the edge's own wavevector, the next band of its spin lies 0.02 eV lower. Among the states within 0.1 eV of the edge, that vertical distance falls to zero. The other spin's edge lies about 1.29 eV lower.", "HSE06 puts the conduction bottom at zone-boundary point k = (0, 0.5, 0.5), so the electrons' masses may differ from these.", "HSE06 puts the valence top at zone-boundary point k = (0, 0.5, 0.5), so the holes' masses may differ from these.", "The remaining notes are on the crystal's structure and ground state.", "The magnetic order is undecided, since the lowest states are too close to rank with confidence.", "The gap depends on the order: in r²SCAN+U and on the same k-points, another state, with opposed spins and no net moment, has a gap that is 0.12 eV wider."], "on_the_method": {"known_error": "We have no test on magnets or on bands as narrow as its holes', whose masses depend strongly on the functional and the U, and whose real carriers often hop as small polarons."}}, "run_times": {"this_property": ["r²SCAN+U single point with band energies, 5 runs (20 atoms, 160 k-points, spin-polarised): from 53 s (bands at 63 k-points) to 2.4 min (bands at 320 k-points) on 16 vCPUs, summing to 7.4 min.", "BoltzTraP2, band interpolation and Boltzmann transport (20 atoms, 17 bands, 580 irreducible k-points): 7 s on 4 vCPUs (AMD EPYC).", "Together these used 2.0 vCPU-hours."]}}